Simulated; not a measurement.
{"formula": "CaCo3Pd4O12", "space_group": "Im-3", "property": "relaxed structure and formation energy", "method": {"name": "r²SCAN+U (U = 2.3 eV on Co)", "program": "dft", "known_error": "On oxides and halides with a U in our tests, it missed measured formation enthalpies by 0.03 eV per atom and volumes by 1% on average. Its competing phases and elements may have used any of our builds. Put on one zero, their energies agreed within 0.13 meV per atom in nine of ten, but about one magnetic run in fifty ended in another state."}, "notes": ["A learned potential took the relaxation's first steps, and DFT finished it. No distortion of lower symmetry was looked for, except any that an order of spins or orbitals brings, so the crystal may be unstable against one.", "The hull is built from a list of measured and predicted phases of these elements, in the same method. Most of those were relaxed by a learned potential and then loosely by DFT, which in a few left the potential's cell as it was.", "The energies of the metals with a U, and of O₂, F₂ and Cl₂, each have a shift that is fitted to measured formation enthalpies.", "The states at the Fermi level are averaged over about 0.1 eV.", "The formation energy is relative to fcc Ca, Co's fitted energy, fcc Pd (ferromagnetic in r²SCAN, unlike the real metal; the moments lower that metal by about 10 meV per Pd atom) and O₂'s fitted energy.", "Our list of phases has no other structure of this formula, so none was compared.", "r²SCAN+U can choose the wrong magnetic order, or give one to a crystal that really has none."], "caution": "Some of these results are doubtful; see the notes after them.", "structure": {"cell": {"a": 7.506}, "sites": [["Ca", "2a", 0, 0, 0], ["Co", "6b", 0, 0.5, 0.5], ["Pd", "8c", 0.25, 0.25, 0.25], ["O", "24g", 0, 0.1709, 0.313]], "relaxed_in": "r²SCAN+U (U = 2.3 eV on Co)", "before_relaxation": {"source": "a calculated one from the Open Quantum Materials Database", "space_group": "Im-3", "cell": {"a": 7.517}, "sites": [["Ca", "2a", 0, 0, 0], ["Co", "6b", 0, 0.5, 0.5], ["Pd", "8c", 0.25, 0.25, 0.25], ["O", "24g", 0, 0.168, 0.3134]]}}, "values": {"formation_energy_eV_per_atom": -1.051, "energy_above_hull_meV_per_atom": 113, "band_gap_eV": 0.0, "states_at_fermi_level_per_eV_per_atom": 0.37, "unenhanced_sommerfeld_coefficient_mJ_per_K2_per_mol_of_atoms": 0.87, "density_g_per_cm3": 6.55, "volume_Å3_per_atom": 10.57, "magnetic_order": "antiferromagnetic", "kind_of_order_is_decided_in_this_method": false, "net_moment_μB_per_formula_unit": 0.0, "dimensions_of_bonding": 3, "is_polar": false, "nearest_neighbours_Å": {"Co–O": 1.9, "Pd–O": 2.02, "Ca–O": 2.68}, "neighbours": {"Ca": "12 O at 2.68 Å [CaO₁₂ icosahedron]", "Co": "4 O at 1.90 Å [CoO₄ square, angles 85 to 95°]", "Pd": "6 O at 2.02 Å [PdO₆ octahedron]", "O": "1 Co at 1.90 Å, 2 Pd at 2.02 Å and 1 Ca at 2.68 Å"}, "shortest_distances_of_other_pairs_Å": {"Ca–Pd": 3.25, "Co–Pd": 3.25, "Ca–Co": 3.75, "Co–Co": 3.75, "Pd–Pd": 3.75}, "lowest_mixture_of_other_formulas": [{"formula": "CaPd3O6", "space_group": "Cmmm", "share_of_atoms": 0.5, "formation_energy_eV_per_atom": -1.249, "structure_is_from": "OQMD"}, {"formula": "Co3O4", "space_group": "Fd-3m", "share_of_atoms": 0.35, "formation_energy_eV_per_atom": -1.309, "structure_is_from": "the Materials Project"}, {"formula": "PdO2", "space_group": "Pnnm", "share_of_atoms": 0.15, "formation_energy_eV_per_atom": -0.547, "structure_is_by_analogy": true}], "energy_above_that_mixture_meV_per_atom": 113}, "notes_on_the_results": {"notes": ["Through its 12 O, Ca shares faces with 8 Pd, and edges with 6 Co. Through its 4 O, Co shares edges with 2 Ca, and corners with 8 Pd. Through its 6 O, Pd shares faces with 2 Ca, and corners with 6 Co and 6 Pd (Pd–O–Pd 136°).", "The magnetic order is undecided, since the lowest states are too close to rank with confidence.", "Occupations of the d shells' natural orbitals, out of 1 for each spin, with U = 2.3 eV on Co: Co, majority 1.00, 0.99 × 2, 0.98, 0.80 and minority 0.98, 0.97, 0.31, 0.12, 0.06.", "The electrons with a U may settle in several states, and this is the lowest that a search found in this cell.", "The crystal comes out as a metal with its U, which suits insulators: a U favours moments, and an order of charges or orbitals that would open a gap can be missed."]}, "run_times": {"relaxation_and_ground_state": ["The learned potential PET-OMat, first guess at the structure, which DFT may not use (20 atoms): 7 s on 4 vCPUs (AMD EPYC).", "r²SCAN+U single point, 9 runs: from 12 s (20 atoms, 5×5×5 k-mesh, light settings) to 27 s (40 atoms, 3×3×3 k-mesh, spin-polarised, light settings) on 4 vCPUs (Intel Xeon), summing to 3.0 min.", "r²SCAN+U single point, 14 runs (spin-polarised): from 8 s (20 atoms, 5×5×5 k-mesh, light settings) to 74 s (40 atoms, 256 k-points) on 16 vCPUs (Intel Xeon), summing to 6.4 min.", "r²SCAN+U search for the lowest filling of the orbitals, 2 runs (spin-polarised, light settings): 29 s (40 atoms, 2×2×2 k-mesh) and 2.6 min (20 atoms, 3×3×3 k-mesh) on 4 vCPUs (Intel Xeon).", "r²SCAN+U relaxation (20 atoms, 6×6×6 k-mesh, spin-polarised, 6 steps): 20 s on 16 vCPUs (Intel Xeon).", "r²SCAN+U single point with band energies (40 atoms, 256 k-points, bands at 48 k-points, spin-polarised): 89 s on 16 vCPUs (Intel Xeon).", "Together these used 2.6 vCPU-hours."]}}